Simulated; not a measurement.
{"formula": "Mn3N", "space_group": "P6_322", "property": "magnetic ground state among collinear orders", "method": {"name": "r²SCAN", "program": "dft", "known_error": "On metals of V to Ni other than oxides and halides in our tests, it told rightly whether a magnet has a net moment or is an antiferromagnet in 82 of 96, made strong magnets' net moments 14% too large on average, and gave moments to 13 of 22 that have no magnetic order. Its competing phases and elements may have used one too. Put on one zero, their energies agreed within 0.13 meV per atom in nine of ten, but about one magnetic run in fifty ended in another state."}, "notes": ["The moments are spins alone, and a site's is that within a sphere whose radius is about 0.4 of its atom's shortest bond.", "r²SCAN can give a metal moments that are too large, or that the real one lacks, and can choose the wrong order.", "r²SCAN's large moments on Mn made several metals' volumes over 5% too large in our tests."], "caution": "Some of these results are doubtful; see the notes after them.", "values": {"magnetic_order": "antiferromagnetic", "kind_of_order_is_decided_in_this_method": true, "net_moment_μB_per_formula_unit": 0.0, "site_moments_μB": {"Mn": [3.11, -3.11, 3.02, -3.02], "N": [0.06, -0.06]}, "list_of_orders": [{"order": "the ground state's order (spins opposed in 2/3 of the Mn–Mn pairs at 2.75 Å, 2/3 at 2.78 Å and none of the bridged Mn–Mn pairs at 3.92 Å)", "energy_meV_per_magnetic_atom": -81}, {"order": "spins opposed in 1/3 of the Mn–Mn pairs at 2.75 Å, 2/3 at 2.78 Å and 1/3 of the bridged Mn–Mn pairs at 3.92 Å", "energy_meV_per_magnetic_atom": -49}, {"order": "spins opposed in half of the Mn–Mn pairs at 2.75 Å, 2/3 at 2.78 Å and 1/6 of the bridged Mn–Mn pairs at 3.92 Å", "energy_meV_per_magnetic_atom": -48}, {"order": "parallel spins", "energy_meV_per_magnetic_atom": 0}, {"order": "spins opposed in all of the Mn–Mn pairs at 2.75 Å, none at 2.78 Å and all of the bridged Mn–Mn pairs at 3.92 Å", "energy_meV_per_magnetic_atom": 98}]}, "structure": {"cell": {"a": 4.899, "c": 4.545}, "sites": [["Mn", "6g", 0.3326, 0, 0], ["N", "2c", "1/3", "2/3", 0.25]], "relaxed_in": "r²SCAN", "starting_structure": "a calculated one, made by putting other elements into a structure from the Materials Project or the Crystallography Open Database and relaxing it with the learned potential PET-OMat"}, "ground_state": {"method": "r²SCAN", "program": "dft", "energy_above_hull_meV_per_atom": 45}, "notes_on_the_results": {"notes": ["By their coarse meshes of k-points, the list's energies can be several meV off.", "Spins are opposed in 2/3 of the Mn–Mn pairs at 2.80 Å and in 2/3 at 2.83 Å. The spins form alternating (100) layers, 1.4 Å apart. The pairs that N bridges at over 140° are Mn–N–Mn at 3.98 Å (180°), all parallel.", "This is the lowest state found from 15 collinear starts. The list's distances and energies, per Mn, are from rougher runs with fewer k-points, on the structure relaxed from parallel spins. With the two compared states relaxed and with the full k-points, this state lies 100 meV per Mn below parallel spins. The list leaves out further states, from −34 up.", "In its magnetic order, a distortion strains the crystal by up to 1.3% and shifts atoms by up to 0.05 Å, which is averaged out in the structure that is given. Before that averaging, 1/3 of Mn has 2 N at 1.99 Å and 2/3 has 2 N at 1.96 and 2.02 Å."]}}